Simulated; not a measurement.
{"formula": "FePd6Sn", "space_group": "P4/mmm", "property": "Mössbauer parameters", "of": {"nucleus": "119Sn"}, "method": {"name": "r²SCAN", "program": "dft", "known_error": "In our tests its isomer shifts missed 27 measured ones by 0.12 mm/s on average, and its splittings were typically a quarter off, and too large for tin(II)."}, "notes": ["The parameters are for atoms at rest. Velocities are for the γ ray of 23.87 keV. The splitting has the sign of eQVzz, for the excited level's tabulated quadrupole moment Q of −132 mb (Stone, IAEA, INDC(NDS)-0833, 2021).", "The hyperfine field rests on the calculated magnetic order, leaves out its orbital and dipolar parts, and isn't given as a value. At Sb in Pd₂MnSb it was 15% too large (Phys. Rev. C 13, OSTI 7362589).", "The isomer shift is against CaSnO₃ or SnO₂, from the density at the nucleus by a straight line that is fitted to the measured shifts of 27 sites. How well it ranks similar crystals hasn't been tested.", "Spin–orbit coupling is left out, which can move the gradients at and beside Sn. In our tests it moved some heavy elements' by next to nothing, and Bi's in Bi₂Se₃ by over half.", "The gradients are those of the magnetic state, whose order, uneven filling of the orbitals or slight distortion can give a site a gradient or an asymmetry that the structure's symmetry forbids.", "The remaining notes are on the crystal's structure and ground state.", "r²SCAN puts the magnetic metals Cr, Fe and Co too low in energy beside many of their compounds, so one that has been made can seem unstable, most of all where that element is among its competing phases.", "r²SCAN can give a metal moments that are too large, or that the real one lacks, and can choose the wrong order."], "caution": "Some of these results are doubtful; see the notes after them.", "structure": {"cell": {"a": 3.95, "c": 7.805}, "sites": [["Fe", "1a", 0, 0, 0], ["Pd", "1c", 0.5, 0.5, 0], ["Pd", "1d", 0.5, 0.5, 0.5], ["Pd", "4i", 0, 0.5, 0.2394], ["Sn", "1b", 0, 0, 0.5]], "relaxed_in": "r²SCAN", "starting_structure": "a calculated one from the Alexandria database"}, "values": {"sites": {"Sn": {"isomer_shift_mm_per_s": 1.64, "quadrupole_splitting_mm_per_s": 0.02, "contact_hyperfine_field_T": null}}}, "ground_state": {"method": "r²SCAN", "program": "dft", "energy_above_hull_meV_per_atom": 20, "magnetic_order": "antiferromagnetic"}, "notes_on_the_results": {"notes": ["At Sn, a coarser mesh of k-points changes the quadrupole splitting by 0.01 mm/s.", "So its gradient, in 10²¹ V/m², isn't given as a value: Vzz = −0.29 along c and η = 0.", "At Sn the calculation gives a contact hyperfine field of zero.", "By Löwdin's projections, Sn's valence shell holds 1.41 s and 2.55 p electrons, of which the p orbital along the axis of Vzz holds 0.88 electrons, and the two across it 0.84 each on average. These counts move charge from anions to cations, so they compare only between sites with like neighbours, and to about 0.03 electron. In our tests an imbalance of under 0.2 electron followed the gradient poorly. In a few test crystals an s electron was worth about +3.6 mm/s of shift, and a p electron −0.4."]}, "run_times": {"this_property": ["r²SCAN single point with electric field gradients, 2 runs (16 atoms, spin-polarised): 34 s (392 k-points) and 35 s (768 k-points) on 16 vCPUs (AMD EPYC).", "r²SCAN single point (16 atoms, 392 k-points, spin-polarised): 42 s on 16 vCPUs (AMD EPYC).", "Together these used 30 vCPU-minutes."]}}